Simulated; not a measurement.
{"formula": "MgF2", "space_group": "P4_2/mnm", "property": "point defect", "of": {"defect": "Sc on Mg's site"}, "method": {"name": "r²SCAN supercell at one k-point, searched from several starting structures in PBEsol, relaxed in VASP, given its energies by single points in our DFT code, corrected for its size, and set against HSE06's band edges", "program": "VASP 6.6.1 for the supercells' structures, with our DFT code for their energies, our DFT code for the band edges and the permittivity, and pydefect 0.10.1 for the correction", "known_error": "Twenty donors' levels were 0.15 eV from measured ones on average, but the seven deeper than 0.1 eV were 0.4 off and the worst 1.4; formation energies were 0.5 eV off for Schottky and Frenkel pairs, nearly all in halides, and a like calculation of neutral oxygen vacancies was 0.8 eV off. All those tests but the oxygen vacancies' had VASP's energies for the supercells, and not our DFT code's. The cells weren't relaxed again in our DFT code, which would usually change the energies only slightly. A capture's relaxation and emission peak are more sensitive to that."}, "notes": ["Charges from +1 to −1 were calculated, in a supercell of 78 atoms whose images lie 9.7 Å apart. There, at one mean-value k-point, away from Γ, VASP relaxed eleven defect structures with PBEsol, and then, with r²SCAN, the best at each charge that the defect held. A relaxation stops, often at its first step in the second functional, once it is predicted to gain under 4 meV more in the first or 8 meV in the second, and that gain is counted. One that runs out of steps may have up to 50 meV left. The size correction (after Kumagai and Oba) uses a static permittivity of 4.6 to 5.4 by axis.", "Where Sc has a partly filled d or f shell, its levels are less sure, since r²SCAN misplaces such a shell.", "The remaining notes are on the crystal's structure and ground state.", "The gap of a halide in r²SCAN is typically 25 to 35% too narrow, by our tests."], "caution": "Some of these results are doubtful; see the notes after them.", "values": {"host_band_gap_eV": 9.47, "stable_charges": [1, 0], "transition_levels": [{"charges": "+1/0", "above_valence_band_eV": 7.8, "below_conduction_band_eV": 1.67}], "formation_energy_with_fermi_level_at_valence_band_top_eV": {"+1": -6.7, "0": 1.1}, "formation_energy_with_fermi_level_in_mid_gap_eV": -1.96, "growth_for_these_energies": {"favours_the_defect": "most", "chemical_potentials_from_elements_at_0_K_eV": {"Sc": 0.0, "Mg": -0.16}, "in_equilibrium_with": ["elemental Sc", "solid ScF₃ from the Materials Project"]}, "unpaired_electrons": {"+1": 0, "0": 1}, "capture_of_a_carrier": {"charge_before": 0, "captures": "hole", "zero_phonon_line_eV": 7.8, "relaxation_energy_eV": null, "mean_phonon_energy_meV": null, "huang_rhys_factor": null, "classical_barrier_to_nonradiative_capture_eV": null, "emission_peak_if_radiative_eV": null, "emission_width_at_300_K_eV": null}}, "structure": {"cell": {"a": 4.622, "c": 3.046}, "sites": [["Mg", "2a", 0, 0, 0], ["F", "4f", 0.303, 0.303, 0]], "relaxed_in": "r²SCAN", "starting_structure": "a calculated one from the Materials Project"}, "ground_state": {"method": "r²SCAN", "program": "our DFT code", "energy_above_hull_meV_per_atom": 0, "magnetic_order": "none"}, "notes_on_the_results": {"notes": ["Aligned by the mean electrostatic potential, HSE06's valence-band top lies 1.12 eV below r²SCAN's, and its conduction-band bottom 0.31 eV above r²SCAN's, whose gap is 8.04 eV with the supercell's settings. Unless it is said below, a deep level stays put while those edges move, so its depth changes by that edge's shift.", "The formation energies and levels are from single points in our DFT code with r²SCAN, at the same k-point, on the structures that VASP relaxed: the perfect cell's and the defect's at charges of +1 and 0. The elements' energies are our DFT code's too, as the chemical potentials are. The structures, the spins, the orbitals that decide which states count and the relaxation that follows a capture are VASP's. So are r²SCAN's own gap and band edges above, and the energy by which the perfect crystal traps a carrier, which therefore compares only roughly with the energies here. Any other structure's energy is VASP's, plus the two codes' difference at the nearest of those charges.", "At a charge of +1, it has 6 F at 2.03 Å, where Mg had 6 F at 1.99 Å. At a charge of 0, with one unpaired electron and 95% of the atoms' spin on one Sc, it has 6 F at 2.09 to 2.19 Å, where Mg had 6 F at 1.99 Å.", "At a charge of 0 the defect can capture a hole from the valence-band top, which frees 7.80 eV. The energy that the atoms then give to phonons is too sensitive to the small forces that were left on the initial structure, so it isn't given, and nor is what follows from it. Any error in HSE06's gap passes into these energies. The hole is taken from its band's edge, though by this method it first traps itself in this crystal, by 1.42 eV, which would lower the zero-phonon line by as much.", "F₂ is taken as no richer than at 1000 K and 1 bar, and all else is at 0 K. With the Fermi level less than 6.70 eV above the valence-band top its energy is below zero, so it would form until it had pushed the Fermi level back.", "Only the nearest neighbours are listed, so longer bonds may be left out. HSE06 often makes so wide a gap too narrow, by a few tenths of an eV or, in the widest, by over 2 eV, so levels may lie further from one edge or both than is given, and one just inside the true gap may be missed. The edges' error also passes into the formation energies of charged states, and of those with a shallow or localised carrier.", "The remaining notes are on the crystal's structure and ground state.", "The crystal's relaxation began in space group Pnnm with 6 atoms in the primitive cell, and ended within 0.03 Å of the higher symmetry of space group P4_2/mnm."]}, "run_times": {"this_property": ["Our DFT code, r²SCAN single point, 4 runs: from 4 s (6 atoms, 128 k-points) to 36 s (78 atoms, 1 k-point, spin-polarised) on 4 vCPUs, summing to 75 s.", "Our DFT code, HSE06 single point with band energies (6 atoms, 108 k-points, bands at 2 k-points): 10 s on 16 vCPUs (AMD EPYC).", "Our DFT code, r²SCAN single point with band energies (6 atoms, 490 k-points, bands at 4 k-points): 8 s on 4 vCPUs (AMD EPYC).", "Our DFT code, r²SCAN DFPT Γ-point phonons, permittivity and Born charges with their ground state (6 atoms, 128 k-points, further k-points of its own for the field's response): 13 s on 4 vCPUs (AMD EPYC).", "pydefect, finite-size charge corrections, 13 runs: 2 to 3 s each on 4 vCPUs (AMD EPYC), summing to 28 s.", "Its runs, timed or not, include those on the perfect crystal, and any on an element, but not those behind its hull of competing phases."]}}